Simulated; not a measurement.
{"series": "dissociative adsorption, as the crystal changes (reaction: Si₂H₆(g) → SiH₃* + SiH₃*; face: (10-10); cover of the other sites: none; site: two bonded surface atoms)", "what_changes": "the crystal", "about": "These values are gathered from the members' own records, and the series may have further members that aren't given here. A pair of members is compared in the methods that have both. The methods disagree on it if two put it in opposite orders, each by more than any stated margin, and it's otherwise too close to tell if one is within that margin. Signs are counted likewise. A percentage is null where the mean size is within the margin. Agreement between methods doesn't show that they're right.", "quantities": [{"quantity": "the reaction energy, in eV", "methods_and_checks": ["Plane-wave PAW DFT on slabs in the DFT code, with no zero-point terms. A learned potential proposed the structures, r²SCAN+rVV10 converged them, and any other method is a single point on those. This sort of step missed our check against measurements. Against 3 measured activation energies of hydrides' and HCl's sticking on Si(001) and Ge(001), with zero-point terms added and the lowest of our mechanisms for each, r²SCAN+rVV10 was off by 0.33 eV on average (98% of their mean size), and too low in each. On the same structures the error was 0.26 eV (77%) in HSE06-D3(BJ), 0.21 eV (62%) in rev-vdW-DF2, 0.19 eV (57%) in RPBE. An apparent activation energy of sticking is only a rough measure of the saddle's energy from the gas. RPBE has no dispersion term, so can put a state that dispersion binds, as it does a large adsorbed molecule, far too high. The methods' agreement is therefore also counted without it."], "members": [{"member": "GaN, at two bonded surface atoms (bare Ga and bare N)", "r²SCAN+rVV10": -2.86, "HSE06-D3(BJ)": -3.08, "rev-vdW-DF2": -2.62, "RPBE": -1.67, "ωB97M-V": -3.0}, {"member": "InN, at two bonded surface atoms (bare In and bare N)", "r²SCAN+rVV10": -3.14, "HSE06-D3(BJ)": -3.37, "rev-vdW-DF2": -2.82, "RPBE": -2.0}], "agreement": {"margin": 0.03, "all methods but RPBE": {"on_each_member's_sign": {"agree": 2, "disagree": 0}, "on_each_pair's_order": {"agree": 1, "disagree": 0}}, "all methods": {"on_each_member's_sign": {"agree": 2, "disagree": 0}, "on_each_pair's_order": {"agree": 1, "disagree": 0}}, "HSE06-D3(BJ) against r²SCAN+rVV10": {"on_each_member's_sign": {"agree": 2, "disagree": 0}, "on_each_pair's_order": {"agree": 1, "disagree": 0}, "mean_difference": -0.225, "mean_absolute_difference_as_percent_of_the_mean_size": 7.5, "mean_absolute_difference_in_changes_between_members_as_percent_of_their_mean_size": 3.6}, "rev-vdW-DF2 against r²SCAN+rVV10": {"on_each_member's_sign": {"agree": 2, "disagree": 0}, "on_each_pair's_order": {"agree": 1, "disagree": 0}, "mean_difference": 0.28, "mean_absolute_difference_as_percent_of_the_mean_size": 9.3, "mean_absolute_difference_in_changes_between_members_as_percent_of_their_mean_size": 28.6}, "RPBE against r²SCAN+rVV10": {"on_each_member's_sign": {"agree": 2, "disagree": 0}, "on_each_pair's_order": {"agree": 1, "disagree": 0}, "mean_difference": 1.17, "mean_absolute_difference_as_percent_of_the_mean_size": 38.8, "mean_absolute_difference_in_changes_between_members_as_percent_of_their_mean_size": 17.9}}}]}